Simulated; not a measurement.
{"step": "Al(CH2CHCH2)(N(CH3)2)* → Al(CH2CHCH2)* + N(CH3)2*", "face": "NiAl(100)", "about": "Part of a network of reactions for the thermal atomic layer deposition of NiAl on itself. The slab was cut from the crystal at rev-vdW-DF2's lattice (a = 2.881 Å), and is 8.6 Å thick, with its lowest 57% of atoms held and Al outermost. In rev-vdW-DF2 its surface energy is 26% above that of the lowest face that was tried, (110), at chemical potentials midway between those of the film's equilibria with its two neighbouring solids. In rev-vdW-DF2's tests of this slab with Cl, CO and an adatom, a finer k-mesh than the energies' moved an energy of adsorption by up to 0.02 eV (1.4%), a wider cell (where the site was the same) by 0.007 eV (0.4%), and more held layers by 0.03 eV (1.9%), where the percentages are of those energies' mean size.", "method": "Plane-wave PAW DFT in our DFT code. rev-vdW-DF2 made the structures and vibrations, from starts that learned potentials proposed, and r²SCAN+rVV10, optB88-vdW and RPBE are single points on those structures. optB88-vdW is close kin to rev-vdW-DF2, so their agreement shows little, and RPBE has no dispersion, so it binds large fragments too weakly. A star marks what is adsorbed. Each fragment is alone in its cell on a clean face, where a film that grows is crowded and rough. Energies are electronic, with no zero-point energy unless they say so. The slab is Al48Ni36, with its lowest 48 atoms held, in a cell of 1.00 nm² by 25 Å, with a dipole correction. Its k-mesh is 2×2 shifted for structures and 3×3 shifted for energies, which are extrapolated from a Gaussian smearing of 0.2 eV. Each energy had a search for lower electronic states. rev-vdW-DF2's also tested for a magnet, and the other methods have spin only where it found one. Wavenumbers are with the slab held still, so by the reduced mass the stretch of a bond to one of its atoms is too low, by up to about half where that atom is much the lighter. Reactants and products are each at their lowest found, and apart, from runs that aren't among those timed here. Atoms count as bonded within 1.22 times the sum of their covalent radii plus 0.1 Å, and hollows of different stacking aren't told apart.", "search": "The learned potential PET-MAD began 18 scans and 40 guesses with the bonds half made, and refined the lowest, which it also tried at 24 other places. Another learned potential climbed from 32 copies of the lowest tops. DFT tried 3 of the lowest paths, and a lower one may exist. Moves between sites and conformers are taken to be faster than the step. One calculator jumped between all these structures, which is the likely cause of any warning on its trajectory's energy.", "known_errors": ["Against 15 barriers of small molecules on Ru, Rh, Ir and NiAl, derived from measurements (three are those of functionals that match molecular beams, one of them RPBE), the mean absolute error was 0.41 eV (46% of the mean size) in rev-vdW-DF2, 0.50 (55%) in r²SCAN+rVV10, 0.35 (39%) in optB88-vdW and 0.16 (18%) in RPBE. On average rev-vdW-DF2 put the 7 from the gas 0.56 eV (77%) too low, the 5 splittings on the surface 0.29 eV (31%) too low and the 3 recombinations 0.28 eV (22%) too high. In rev-vdW-DF2, 29 differences between them of over 0.2 eV (0.87 on average) were 58% off, and 86% had the right sign. So rev-vdW-DF2 missed our pass mark (0.2 eV and 25%, with differences under 50% off and 85% right in sign). RPBE met it. Trends between faces are barely tested. No measured case had a halogen, a precursor or a large ligand, or was on Mo or a silicide.", "In all 26 whole reactions that were checked against tabulated enthalpies (of metal halides, carbonyls and RuO₄), all four methods put the way from the gaseous precursor to the film too far uphill, by a mean 1.6 to 1.9 eV a molecule (47% to 57% of the mean size). Their spread doesn't show this error, and how it's shared among the steps is unknown.", "A random 162 steps were searched again on PET-MAD alone, about three times as hard and from another seed. In rev-vdW-DF2 its top was over 0.1 eV lower (about 14% of a typical barrier) in 24, and that much higher in 11. Only 10 of the lower ones were converged saddles that lead to the products, and those were at most 0.5 eV lower.", "As a test of the program alone, VASP made r²SCAN+rVV10 single points on the same structures for 1099 steps of smaller fragments without spin. Its barriers differed from our DFT code's by a mean 0.004 eV (0.6% of their mean size), and by at most 0.03."], "outcome": "The top is a saddle that was converged on DFT's forces, with a negative curvature along its mode. DFT relaxations from its two sides gave the structures before and after it. Those could stop at 0.05 eV/Å, so either may be a shelf and no true minimum.", "top_above_the_reactants_eV": {"rev-vdW-DF2": 0.82, "r²SCAN+rVV10": 1.01, "optB88-vdW": 0.76, "RPBE": 0.81, "range": "0.25 eV, 29% of their mean size (0.25 eV without RPBE)"}, "reaction_energy_eV": {"rev-vdW-DF2": -0.02, "r²SCAN+rVV10": -0.07, "optB88-vdW": 0.02, "RPBE": 0.03, "range": "0.10 eV, of values near zero (0.09 eV without RPBE)", "signs": "too near zero to tell"}, "rates": {"about": "By transition-state theory, at kT/h over the highest in free energy of the top and the two sides, with no tunnelling, diffusion or count of equivalent paths. Where two fragments meet, a constant is per site, and is to be multiplied by both coverages. The adsorbate's atoms vibrate harmonically on a rigid slab, with imaginary modes and those under 50 cm⁻¹ raised to that, which understates the entropy of what is loosely bound.", "°C": [200, 300, 400], "forward": {"rev-vdW-DF2_zero_point_change_to_the_top_eV": -0.06, "rev-vdW-DF2_prefactor_over_the_top_at_300_°C_per_s": "7.0e+12", "log10_rate_constant_per_s": {"rev-vdW-DF2": [4.7, 6.2, 7.2], "r²SCAN+rVV10": [2.7, 4.5, 5.7], "optB88-vdW": [5.4, 6.7, 7.6], "RPBE": [4.8, 6.2, 7.2], "range": [2.7, 2.2, 1.9], "range_without_RPBE": [2.7, 2.2, 1.9]}}, "backward": {"rev-vdW-DF2_zero_point_change_to_the_top_eV": -0.02, "rev-vdW-DF2_prefactor_over_the_top_at_300_°C_per_s": "1.2e+13", "log10_rate_constant_per_s": {"rev-vdW-DF2": [4.3, 5.9, 7.0], "r²SCAN+rVV10": [1.8, 3.8, 5.2], "optB88-vdW": [5.4, 6.8, 7.7], "RPBE": [4.9, 6.3, 7.4], "range": [3.6, 3.0, 2.5], "range_without_RPBE": [3.6, 3.0, 2.5]}}}, "in_rev-vdW-DF2": {"apart": {"Al(CH2CHCH2)(N(CH3)2)*": "Al to 4 Al and 1 Ni; C to 1 Al (×2); N to 1 Al", "Al(CH2CHCH2)*": "Al to 4 Al; C to 1 Al (×3)", "N(CH3)2*": "N to 2 Al"}, "along_the_path": {"before": {"eV_against_the_top_on_the_structures_mesh": -0.3, "parting_Al1–N14_Å": 2.06, "bonded": "Al to 2 Al; C to 1 Al (×2); N to 1 Al"}, "top": {"eV_against_the_top_on_the_structures_mesh": 0.0, "parting_Al1–N14_Å": 2.96, "bonded": "Al to 2 Al; C to 1 Al (×2); N to 1 Al"}, "after": {"eV_against_the_top_on_the_structures_mesh": -0.13, "parting_Al1–N14_Å": 3.96, "bonded": "Al to 2 Al; C to 1 Al (×2); N to 1 Al"}}, "at_the_top": {"bonds_to_the_slab_Å": {"Al1–Al(s)": [2.53, 2.54], "C2–Al(s)": [2.04], "C7–Al(s)": [2.05], "N14–Al(s)": [1.92]}, "own_bonds_Å": {"Al1–C5": 2.03, "C2–C5": 1.53, "C5–C7": 1.53, "C10–N14": 1.46, "N14–C15": 1.46}, "bader_charge_e": "not given, as its basins were doubtful", "work_function_eV": {"clean": 4.22, "with_it": 3.9}, "largest_move_of_a_slab_atom_Å": 0.24, "wavenumbers_cm-1": "70i 75 80 114 125 176 185 216 227 233 249 267 272 287 358 428 454 487 570 588 669 815 905 919 977 996 1026 1041 1067 1098 1107 1114 1152 1195 1217 1350 1373 1380 1392 1404 1420 1429 1447 2806 2815 2820 2849 2881 2890 2901 2924 2934 2938 2951", "structure_Å": "Al1 0.00 0.00 1.94; C2 -1.41 2.47 2.22; H3 -0.55 3.02 2.63; H4 -2.32 3.06 2.49; C5 -1.52 1.05 2.79; H6 -1.49 1.05 3.89; C7 -2.76 0.33 2.25; H8 -2.89 -0.66 2.73; H9 -3.66 0.93 2.51; C10 3.44 0.53 2.87; H11 2.93 0.59 3.85; H12 4.53 0.41 3.08; H13 3.29 1.49 2.35; N14 2.90 -0.57 2.07; C15 3.00 -1.81 2.83; H16 2.54 -1.70 3.83; H17 2.47 -2.64 2.32; H18 4.05 -2.15 2.98; Al(s) 1.05 1.06 -0.11; Al(s) -0.52 -1.58 0.02; Al(s) -1.33 2.56 0.18; Al(s) -2.94 0.11 0.23; Al(s) 3.33 -0.61 0.20"}}, "run_times": ["a search for a fragment's poses with the learned potential PET-MAD (102 atoms): 1,108 s on 16 vCPUs (AMD EPYC).", "a search for a step's saddles with the learned potential PET-MAD (102 atoms): 1,099 s on 16 vCPUs (AMD EPYC).", "rev-vdW-DF2 search for a saddle and its ends in our DFT code, with the learned potential PET-MAD choosing the steps (102 atoms): 586 s on 16 vCPUs (AMD EPYC).", "rev-vdW-DF2 relaxation of a slab in our DFT code (84 atoms): 53 s on 16 vCPUs (Intel Xeon).", "rev-vdW-DF2 single point on a slab in our DFT code, with a search for lower electronic states, 3 runs (84 to 102 atoms): 25 to 516 s each on 16 vCPUs (AMD EPYC, Intel Xeon).", "r²SCAN+rVV10 single point on a slab in our DFT code, with a search for lower electronic states, 2 runs (84 to 102 atoms): 214 to 233 s each on 16 vCPUs (Intel Xeon).", "optB88-vdW single point on a slab in our DFT code, with a search for lower electronic states, 2 runs (84 to 102 atoms): 37 to 40 s each on 16 vCPUs (AMD EPYC).", "RPBE single point on a slab in our DFT code, with a search for lower electronic states, 2 runs (84 to 102 atoms): 35 to 58 s each on 16 vCPUs (AMD EPYC, Intel Xeon).", "searches for saddles and their ends with a learned potential, and not DFT (102 atoms): 11 s on one shared H100.", "rev-vdW-DF2 force constants of an adsorbate by finite differences in our DFT code, 3 runs (102 atoms): 594 to 854 s each on 16 vCPUs (Intel Xeon)."]}